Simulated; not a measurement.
{"formula": "BiScRuO6", "space_group": "P-31c", "property": "magnetocrystalline anisotropy and orbital moments", "method": {"name": "r²SCAN with spin–orbit coupling, by second variation with a local stand-in for r²SCAN's exchange–correlation kernel in the spins' response", "program": "dft", "known_error": "On 20 ferromagnetic metals in our tests, given their measured structures and orders, it had the measured easy direction for 15 and the anisotropy constant within a factor of two for 10, but another order can reverse its sign."}, "notes": ["These values belong to the calculated collinear order, which may well not be the real one, and another order would have others.", "The finest k-mesh has 1,568 points, with 129 empty bands and a smearing of 0.1 eV.", "The remaining notes are on the crystal's structure and ground state.", "Without a U, r²SCAN can turn an insulating oxide or halide with moments into a metal.", "The magnetic orders were compared without spin–orbit coupling, which is strong on Ru, and can change which is lowest.", "r²SCAN can give a metal moments that are too large, or that the real one lacks, and can choose the wrong order."], "structure": {"cell": {"a": 5.252, "c": 9.449}, "sites": [["Bi", "2b", 0, 0, 0], ["Sc", "2c", "1/3", "2/3", 0.25], ["Ru", "2d", "2/3", "1/3", 0.25], ["O", "12i", 0.0206, 0.3683, 0.635]], "relaxed_in": "r²SCAN", "starting_structure": "a calculated one from the Alexandria database"}, "values": {"anisotropy_constant_MJ_per_m3": null}, "ground_state": {"method": "r²SCAN", "program": "dft", "energy_above_hull_meV_per_atom": 46, "magnetic_order": "ferromagnetic"}, "notes_on_the_results": {"notes": ["None of the figures below is given as a value, since it is an oxide or a halide that comes out as a metal, which is often false and then spoils the anisotropy.", "Spin–orbit coupling is added to the collinear state by second variation. In r²SCAN the spin moments within atomic spheres are Bi −0.04, Ru 1.31, O 0.06 μB. The net spin moment gives μ₀M = 0.22 T.", "The spins come out lying in the plane at right angles to c. Along c they cost 0.81 meV per magnetic atom more, so K = −1.15 MJ/m³, to within about 0.03 from the k-points and their smearing.", "Orbital moments within atomic spheres, in second variation, with the spins along c and then along [1 −1 0], and positive where parallel to the atom's spin: Bi 0.003 and 0.003; Ru −0.025 and −0.036 μB."]}, "run_times": {"this_property": ["r²SCAN single point with force-theorem magnetic anisotropy, 2 runs (18 atoms, 196 k-points, spin-polarised): 38 s and 89 s (1,568-point k-mesh for the non-self-consistent bands) on 16 vCPUs (AMD EPYC).", "pymatgen, Ewald sums of magnetic dipoles: 1 s on 4 vCPUs (Intel Xeon).", "Together these used 34 vCPU-minutes."]}}